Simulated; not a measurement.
{"formula": "CdZnTeSe", "space_group": "R3m", "property": "infrared spectrum", "method": {"name": "r²SCAN+rVV10, from the harmonic vibrations at Γ and the Born charges, with the response to a field in r²SCAN", "program": "dft", "known_error": "In our tests of r²SCAN on 200 measured infrared and Raman lines of 41 crystals, half of the frequencies were within 1.6% and nine in ten within 7%, soft ones worst, but no intensity was compared with a measurement."}, "notes": ["By symmetry, the optical modes are 3A1 + 3E, seen in both Raman and infrared spectra.", "Only a few kinds of bond are examined in naming a mode's motion, so it may also stretch others.", "The lines are at their harmonic, transverse frequencies. Stability away from Γ wasn't calculated. Intensities are areas, averaged over directions and for a mole of the formula as it's written. A relative one has the largest as 100. Brackets give the direction of the field that is absorbed. Only the main shares of the kinetic energy are given.", "The remaining notes are on the crystal's structure and ground state.", "The ground state's two gaps alone don't show whether spin–orbit coupling has inverted the bands.", "With spin–orbit coupling a gap in r²SCAN+rVV10 is usually too narrow, unless the bands are inverted, so it needn't be nearer the real one than the gap without."], "caution": "Some of these results are doubtful; see the notes after them.", "values": {"infrared_active_lines": 6, "strongest_line_cm-1": 155, "its_intensity_km_per_mol": 385, "total_intensity_km_per_mol": 636, "highest_polar_longitudinal_frequency_cm-1": 212, "lines": [{"frequency_cm-1": 34, "symmetry": "E (⊥ c)", "relative_intensity": 0, "raman_active": true, "kinetic_energy": "Zn 32%, Se 30%, Cd 21%"}, {"frequency_cm-1": 140, "symmetry": "A1 (∥ c)", "relative_intensity": 0, "raman_active": true, "kinetic_energy": "Cd 38%, Te 30%, Zn 19%"}, {"frequency_cm-1": 155, "symmetry": "E (⊥ c)", "relative_intensity": 100, "raman_active": true, "kinetic_energy": "Cd 32%, Te 29%, Zn 22%", "motion": "stretches Zn–Se"}, {"frequency_cm-1": 159, "symmetry": "E (⊥ c)", "relative_intensity": 12, "raman_active": true, "kinetic_energy": "Se 32%, Zn 29%, Te 21%", "motion": "stretches Zn–Se"}, {"frequency_cm-1": 179, "symmetry": "A1 (∥ c)", "relative_intensity": 38, "raman_active": true, "kinetic_energy": "Zn 63%, Te 33%", "motion": "stretches Zn–Te"}, {"frequency_cm-1": 186, "symmetry": "A1 (∥ c)", "relative_intensity": 15, "raman_active": true, "kinetic_energy": "Se 64%, Cd 30%"}]}, "structure": {"cell": {"a": 4.278, "c": 21.39}, "sites": [["Cd", "3a", 0, 0, 0], ["Zn", "3a", 0, 0, 0.4873], ["Te", "3a", 0, 0, 0.6099], ["Se", "3a", 0, 0, 0.1226]], "relaxed_in": "r²SCAN+rVV10", "starting_structure": "a calculated one from the Alexandria database"}, "ground_state": {"method": "r²SCAN+rVV10", "program": "dft", "energy_above_hull_meV_per_atom": 105, "magnetic_order": "none"}, "notes_on_the_results": {"notes": ["The Born charges, as means over directions and each element's atoms, are 2.14 for Cd, 2.20 for Zn, −1.99 for Te and −2.36 for Se.", "Spin–orbit coupling more than halves the gap in r²SCAN+rVV10, so these values, which leave it out, may be far off.", "The remaining notes are on the crystal's structure and ground state.", "In r²SCAN+rVV10, a gap as narrow as this crystal's is often half the real one, or less."]}, "run_times": {"this_property": ["r²SCAN+rVV10 finite-difference Γ-point phonons with their ground state (4 atoms, 392 k-points): 56 s on 16 vCPUs (Intel Xeon).", "r²SCAN DFPT permittivity and Born charges with their ground state (4 atoms, 392 k-points, further k-points of its own for the field's response): 23 s on 16 vCPUs (Intel Xeon).", "Together these used 21 vCPU-minutes."]}}